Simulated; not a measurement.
{"series": "A free film of tetragonal (P4₂/nmc) HfO2 with (100) faces, 8 layers of cations thick, at its crystal's own lattice, with n × (O replaced by 2 F) on each face of the cell", "what_changes": "the number n", "about": "These values are gathered from the members' own records, and the series may have further members that aren't given here. A pair of members is compared in the methods that have both. The methods disagree on it if two put it in opposite orders, each by more than any stated margin, and it's otherwise too close to tell if one is within that margin. Signs are counted likewise. A percentage is null where the mean size is within the margin. Agreement between methods doesn't show that they're right.", "quantities": [{"quantity": "the mean surface energy of its two faces, against free HF and H2O at 0 K, in J/m²", "methods_and_checks": ["Single points, in VASP unless another code is named, on r²SCAN+rVV10 structures that the learned potential PET-MAD searched, at 0 K with static nuclei. One-shot HSE06 is HSE06's energy and levels on r²SCAN+rVV10's orbitals, without self-consistency. It hasn't been checked against measurements. A search with twice the effort, from another seed, found a lower form, by over 0.02 J/m², in 3 of 34 films with an ending or moved ions that keep their phase. The largest gain was 0.09 J/m², or 8% of their mean surface energy. The records give the forms so found, but a film with no such start may have missed as much."], "members": [{"member": "n = 1", "note": "A film that we count as having left this phase is 0.15 J/m² lower in r²SCAN+rVV10. Any faces with which it leaves its phase are passed over, so its faces needn't be those that it has at other thicknesses.", "r²SCAN+rVV10": 0.567, "r²SCAN": 0.328, "PBEsol": 0.326, "LDA": 0.462, "one-shot HSE06": 0.255, "HSE06": 0.252}, {"member": "n = 2", "note": "A film that we count as having left this phase is 0.19 J/m² lower in r²SCAN+rVV10. Any faces with which it leaves its phase are passed over, so its faces needn't be those that it has at other thicknesses.", "r²SCAN+rVV10": -0.261, "r²SCAN": -0.468, "PBEsol": -0.366, "LDA": -0.345, "one-shot HSE06": -0.442}, {"member": "n = 3", "note": "A film that we count as having left this phase is 0.03 J/m² lower in r²SCAN+rVV10. It was cut through a plane of cations, which left at least one face grooved or stepped, with its outer plane only partly filled. Its layers here are equal groups of cations in order of their heights as cut, and one may span two planes. It lies on another cut of the crystal than the one that breaks the fewest bonds, on which it ended higher or left its phase. Like films may lie on either cut, and a difference between them can be mainly due to that.", "r²SCAN+rVV10": -1.058, "r²SCAN": -1.236, "PBEsol": -1.021, "LDA": -1.128, "one-shot HSE06": -1.101}], "agreement": {"margin": 0.02, "all methods": {"on_each_member's_sign": {"agree": 3, "disagree": 0}, "on_each_pair's_order": {"agree": 3, "disagree": 0}}, "r²SCAN against r²SCAN+rVV10": {"on_each_member's_sign": {"agree": 3, "disagree": 0}, "on_each_pair's_order": {"agree": 3, "disagree": 0}, "mean_difference": -0.208, "mean_absolute_difference_as_percent_of_the_mean_size": 33.1, "mean_absolute_difference_in_changes_between_members_as_percent_of_their_mean_size": 3.8}, "PBEsol against r²SCAN+rVV10": {"on_each_member's_sign": {"agree": 3, "disagree": 0}, "on_each_pair's_order": {"agree": 3, "disagree": 0}, "mean_difference": -0.103, "mean_absolute_difference_as_percent_of_the_mean_size": 20.3, "mean_absolute_difference_in_changes_between_members_as_percent_of_their_mean_size": 17.1}, "LDA against r²SCAN+rVV10": {"on_each_member's_sign": {"agree": 3, "disagree": 0}, "on_each_pair's_order": {"agree": 3, "disagree": 0}, "mean_difference": -0.0863, "mean_absolute_difference_as_percent_of_the_mean_size": 13.7, "mean_absolute_difference_in_changes_between_members_as_percent_of_their_mean_size": 2.2}, "one-shot HSE06 against r²SCAN+rVV10": {"on_each_member's_sign": {"agree": 3, "disagree": 0}, "on_each_pair's_order": {"agree": 3, "disagree": 0}, "mean_difference": -0.179, "mean_absolute_difference_as_percent_of_the_mean_size": 28.4, "mean_absolute_difference_in_changes_between_members_as_percent_of_their_mean_size": 16.6}}}, {"quantity": "the film's energy over the compound's usual crystal, against free HF and H2O at 0 K, in meV per cation", "methods_and_checks": ["Single points, in VASP unless another code is named, on r²SCAN+rVV10 structures that the learned potential PET-MAD searched, at 0 K with static nuclei. One-shot HSE06 is HSE06's energy and levels on r²SCAN+rVV10's orbitals, without self-consistency. It hasn't been checked against measurements. A search with twice the effort, from another seed, found a lower form, by over 0.02 J/m², in 3 of 34 films with an ending or moved ions that keep their phase. The largest gain was 0.09 J/m², or 8% of their mean surface energy. The records give the forms so found, but a film with no such start may have missed as much."], "members": [{"member": "n = 1", "note": "A film that we count as having left this phase is 0.15 J/m² lower in r²SCAN+rVV10. Any faces with which it leaves its phase are passed over, so its faces needn't be those that it has at other thicknesses.", "r²SCAN+rVV10": 290.4, "r²SCAN": 241.6, "PBEsol": 228.3, "LDA": 247.0, "one-shot HSE06": 228.7, "HSE06": 227.0}, {"member": "n = 2", "note": "A film that we count as having left this phase is 0.19 J/m² lower in r²SCAN+rVV10. Any faces with which it leaves its phase are passed over, so its faces needn't be those that it has at other thicknesses.", "r²SCAN+rVV10": 52.9, "r²SCAN": 13.2, "PBEsol": 29.8, "LDA": 15.5, "one-shot HSE06": 28.7}, {"member": "n = 3", "note": "A film that we count as having left this phase is 0.03 J/m² lower in r²SCAN+rVV10. It was cut through a plane of cations, which left at least one face grooved or stepped, with its outer plane only partly filled. Its layers here are equal groups of cations in order of their heights as cut, and one may span two planes. It lies on another cut of the crystal than the one that breaks the fewest bonds, on which it ended higher or left its phase. Like films may lie on either cut, and a difference between them can be mainly due to that.", "r²SCAN+rVV10": -175.9, "r²SCAN": -207.1, "PBEsol": -158.1, "LDA": -209.0, "one-shot HSE06": -160.3}], "agreement": {"margin": 3.0, "all methods": {"on_each_member's_sign": {"agree": 3, "disagree": 0}, "on_each_pair's_order": {"agree": 3, "disagree": 0}}, "r²SCAN against r²SCAN+rVV10": {"on_each_member's_sign": {"agree": 3, "disagree": 0}, "on_each_pair's_order": {"agree": 3, "disagree": 0}, "mean_difference": -39.9, "mean_absolute_difference_as_percent_of_the_mean_size": 23.1, "mean_absolute_difference_in_changes_between_members_as_percent_of_their_mean_size": 3.8}, "PBEsol against r²SCAN+rVV10": {"on_each_member's_sign": {"agree": 3, "disagree": 0}, "on_each_pair's_order": {"agree": 3, "disagree": 0}, "mean_difference": -22.5, "mean_absolute_difference_as_percent_of_the_mean_size": 19.8, "mean_absolute_difference_in_changes_between_members_as_percent_of_their_mean_size": 17.1}, "LDA against r²SCAN+rVV10": {"on_each_member's_sign": {"agree": 3, "disagree": 0}, "on_each_pair's_order": {"agree": 3, "disagree": 0}, "mean_difference": -38.0, "mean_absolute_difference_as_percent_of_the_mean_size": 21.9, "mean_absolute_difference_in_changes_between_members_as_percent_of_their_mean_size": 2.2}, "one-shot HSE06 against r²SCAN+rVV10": {"on_each_member's_sign": {"agree": 3, "disagree": 0}, "on_each_pair's_order": {"agree": 3, "disagree": 0}, "mean_difference": -23.4, "mean_absolute_difference_as_percent_of_the_mean_size": 19.5, "mean_absolute_difference_in_changes_between_members_as_percent_of_their_mean_size": 16.6}}}, {"quantity": "the film's gap, in eV", "methods_and_checks": ["Single points, in VASP unless another code is named, on r²SCAN+rVV10 structures that the learned potential PET-MAD searched, at 0 K with static nuclei. One-shot HSE06 is HSE06's energy and levels on r²SCAN+rVV10's orbitals, without self-consistency. The crystals' ionisation energies in HSE06, one-shot or self-consistent, against 9 from photoemission on oxides and GaN: 7% off on average (our mark is 10%), and 3 are too large in size; the changes between them are 71% off (mark 50%), and 24 of 27 go the right way. This missed our marks. A search with twice the effort, from another seed, found a lower form, by over 0.02 J/m², in 3 of 34 films with an ending or moved ions that keep their phase. The largest gain was 0.09 J/m², or 8% of their mean surface energy. The records give the forms so found, but a film with no such start may have missed as much. One-shot gaps are wider than self-consistent ones by 10% in TiO2, 32% in CeO2, and within 5% of them in our other compounds that had both."], "members": [{"member": "n = 1", "note": "A film that we count as having left this phase is 0.15 J/m² lower in r²SCAN+rVV10. Any faces with which it leaves its phase are passed over, so its faces needn't be those that it has at other thicknesses.", "r²SCAN+rVV10": 4.88, "one-shot HSE06": 6.1, "HSE06": 5.99}, {"member": "n = 2", "note": "A film that we count as having left this phase is 0.19 J/m² lower in r²SCAN+rVV10. Any faces with which it leaves its phase are passed over, so its faces needn't be those that it has at other thicknesses.", "r²SCAN+rVV10": 5.38, "one-shot HSE06": 6.59}, {"member": "n = 3", "note": "A film that we count as having left this phase is 0.03 J/m² lower in r²SCAN+rVV10. It was cut through a plane of cations, which left at least one face grooved or stepped, with its outer plane only partly filled. Its layers here are equal groups of cations in order of their heights as cut, and one may span two planes. It lies on another cut of the crystal than the one that breaks the fewest bonds, on which it ended higher or left its phase. Like films may lie on either cut, and a difference between them can be mainly due to that.", "r²SCAN+rVV10": 5.22, "one-shot HSE06": 6.44}], "agreement": {"margin": 0.05, "all methods": {"on_each_member's_sign": {"agree": 3, "disagree": 0}, "on_each_pair's_order": {"agree": 3, "disagree": 0}}, "one-shot HSE06 against r²SCAN+rVV10": {"on_each_member's_sign": {"agree": 3, "disagree": 0}, "on_each_pair's_order": {"agree": 3, "disagree": 0}, "mean_difference": 1.22, "mean_absolute_difference_as_percent_of_the_mean_size": 23.6, "mean_absolute_difference_in_changes_between_members_as_percent_of_their_mean_size": 2.0}}}, {"quantity": "the crystal's ionisation energy through the film's faces, as their mean, in eV", "methods_and_checks": ["Single points, in VASP unless another code is named, on r²SCAN+rVV10 structures that the learned potential PET-MAD searched, at 0 K with static nuclei. One-shot HSE06 is HSE06's energy and levels on r²SCAN+rVV10's orbitals, without self-consistency. The crystals' ionisation energies in HSE06, one-shot or self-consistent, against 9 from photoemission on oxides and GaN: 7% off on average (our mark is 10%), and 3 are too large in size; the changes between them are 71% off (mark 50%), and 24 of 27 go the right way. This missed our marks. A search with twice the effort, from another seed, found a lower form, by over 0.02 J/m², in 3 of 34 films with an ending or moved ions that keep their phase. The largest gain was 0.09 J/m², or 8% of their mean surface energy. The records give the forms so found, but a film with no such start may have missed as much. One-shot gaps are wider than self-consistent ones by 10% in TiO2, 32% in CeO2, and within 5% of them in our other compounds that had both."], "members": [{"member": "n = 1", "note": "A film that we count as having left this phase is 0.15 J/m² lower in r²SCAN+rVV10. Any faces with which it leaves its phase are passed over, so its faces needn't be those that it has at other thicknesses.", "r²SCAN+rVV10": 8.38, "one-shot HSE06": 9.09, "HSE06": 9.15}, {"member": "n = 2", "note": "A film that we count as having left this phase is 0.19 J/m² lower in r²SCAN+rVV10. Any faces with which it leaves its phase are passed over, so its faces needn't be those that it has at other thicknesses.", "r²SCAN+rVV10": 9.97, "one-shot HSE06": 10.68}, {"member": "n = 3", "note": "A film that we count as having left this phase is 0.03 J/m² lower in r²SCAN+rVV10. It was cut through a plane of cations, which left at least one face grooved or stepped, with its outer plane only partly filled. Its layers here are equal groups of cations in order of their heights as cut, and one may span two planes. It lies on another cut of the crystal than the one that breaks the fewest bonds, on which it ended higher or left its phase. Like films may lie on either cut, and a difference between them can be mainly due to that.", "r²SCAN+rVV10": 9.61, "one-shot HSE06": 10.32}], "agreement": {"margin": 0.05, "all methods": {"on_each_member's_sign": {"agree": 3, "disagree": 0}, "on_each_pair's_order": {"agree": 3, "disagree": 0}}, "one-shot HSE06 against r²SCAN+rVV10": {"on_each_member's_sign": {"agree": 3, "disagree": 0}, "on_each_pair's_order": {"agree": 3, "disagree": 0}, "mean_difference": 0.71, "mean_absolute_difference_as_percent_of_the_mean_size": 7.6, "mean_absolute_difference_in_changes_between_members_as_percent_of_their_mean_size": 0.0}}}, {"quantity": "the mean surface stress, in N/m", "methods_and_checks": ["Single points, in VASP unless another code is named, on r²SCAN+rVV10 structures that the learned potential PET-MAD searched, at 0 K with static nuclei. One-shot HSE06 is HSE06's energy and levels on r²SCAN+rVV10's orbitals, without self-consistency. It hasn't been checked against measurements. A search with twice the effort, from another seed, found a lower form, by over 0.02 J/m², in 3 of 34 films with an ending or moved ions that keep their phase. The largest gain was 0.09 J/m², or 8% of their mean surface energy. The records give the forms so found, but a film with no such start may have missed as much."], "members": [{"member": "n = 1", "note": "A film that we count as having left this phase is 0.15 J/m² lower in r²SCAN+rVV10. Any faces with which it leaves its phase are passed over, so its faces needn't be those that it has at other thicknesses.", "r²SCAN+rVV10": 0.9}, {"member": "n = 2", "note": "A film that we count as having left this phase is 0.19 J/m² lower in r²SCAN+rVV10. Any faces with which it leaves its phase are passed over, so its faces needn't be those that it has at other thicknesses.", "r²SCAN+rVV10": -0.04}, {"member": "n = 3", "note": "A film that we count as having left this phase is 0.03 J/m² lower in r²SCAN+rVV10. It was cut through a plane of cations, which left at least one face grooved or stepped, with its outer plane only partly filled. Its layers here are equal groups of cations in order of their heights as cut, and one may span two planes. It lies on another cut of the crystal than the one that breaks the fewest bonds, on which it ended higher or left its phase. Like films may lie on either cut, and a difference between them can be mainly due to that.", "r²SCAN+rVV10": 0.08}]}]}